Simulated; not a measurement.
{"formula": "RuSi4P4", "space_group": "P1", "property": "point defect", "of": {"defect": "N on P's site", "site": ["P", "1a", 0.7677, 0.6447, 0.5643]}, "method": {"name": "HSE06 supercell at one k-point, with the atoms held where r²SCAN left them after a search in PBEsol, and corrected for its size", "program": "VASP 6.6.1, with our DFT code for the band gap and the permittivities, and pydefect 0.10.1 for the correction", "known_error": "This sort of defect wasn't checked systematically, but donors' levels deeper than 0.1 eV were 0.3 eV from measured ones on average, and anion vacancies' 0.5 eV."}, "notes": ["An electron that might trap itself beside it wasn't sought. Only the nearest neighbours are listed, so longer bonds may be left out.", "The remaining notes are on the crystal's structure and ground state.", "The gap in r²SCAN is typically 20 to 30% too narrow, by our tests."], "caution": "Some of these results are doubtful; see the notes after them.", "structure": {"cell": {"a": 4.952, "b": 5.652, "c": 6.181, "alpha": 85.5, "beta": 68.24, "gamma": 70.65}, "sites": [["Ru", "1a", 0, 0, 0], ["Si", "1a", 0.2375, 0.3455, 0.4333], ["Si", "1a", 0.3599, 0.5967, 0.8812], ["Si", "1a", 0.6713, 0.777, 0.2267], ["Si", "1a", 0.845, 0.974, 0.6902], ["P", "1a", 0.1609, 0.0181, 0.3199], ["P", "1a", 0.3425, 0.2297, 0.7592], ["P", "1a", 0.6209, 0.4132, 0.1237], ["P", "1a", 0.7677, 0.6447, 0.5643]], "relaxed_in": "r²SCAN", "starting_structure": "a calculated one from the Materials Project"}, "values": {"host_band_gap_eV": 2.24, "stable_charges": [0, -2], "further_charges_may_be_stable": true, "transition_levels": [{"charges": "0/-2", "above_valence_band_eV": 1.98, "below_conduction_band_eV": 0.26}]}, "ground_state": {"method": "r²SCAN", "program": "our DFT code", "energy_above_hull_meV_per_atom": 0, "magnetic_order": "none"}, "notes_on_the_results": {"notes": ["Charges from +2 to −2 were calculated, in a supercell of 54 atoms whose images lie 9.6 Å apart. There, at one mean-value k-point, away from Γ, VASP relaxed 18 defect structures with PBEsol, and then, with r²SCAN, the best at each charge that the defect held. A relaxation stops, often at its first step in the second functional, once it is predicted to gain under 4 meV more in the first or 8 meV in the second, and that gain is counted. One that runs out of steps may have up to 50 meV left. The size correction (after Kumagai and Oba) uses a static permittivity of 15.4 to 17.8 by axis. Of three sites it is on the one that is lowest at a charge of 0, by 0.08 and 0.31 eV in PBEsol. Its other charges were started only there, and on another site its levels may differ. Of the four sites that P has, only three were calculated.", "VASP then ran HSE06 on three of the defect's structures and on the perfect cell, with the atoms held. Those are the states that were stable in r²SCAN or might become so, and the hybrid hasn't tested any other charge. The valence-band top is the perfect cell's highest level, moved by r²SCAN's step from its k-point to the true top, and the gap of 2.2 eV is HSE06's by our DFT code.", "As the Fermi level rises through the gap, the defect's charge goes from 0 to −2. (0/−2) lies 1.98 eV above the valence-band top and 0.26 eV below the conduction-band bottom. It takes more than one electron at once, but there the charge −1 lies 0.05 eV higher, so near that a negative U isn't shown. No positive state was found to be stable in the gap.", "Counting from the valence-band top, the study from r²SCAN's energies, in the same gap, has (0/−2) at 2.03 eV.", "At a charge of 0, it has 4 Si at 1.92 to 2.07 Å, where P had 4 Si at 2.27 to 2.32 Å. At a charge of −2, it has 3 Si at 1.78 to 1.82 Å, where P had 4 Si at 2.27 to 2.32 Å (of which 1 Si is now 2.88 Å away), and lies 0.7 Å off the site, and one Si atom has moved 0.8 Å towards the defect's site.", "That near the conduction-band bottom, and at so high a charge, (0/−2) may not lie in the gap at all, given the error of the correction for the cell's size."]}, "run_times": {"this_property": ["Our DFT code, r²SCAN single point (9 atoms, 75 k-points): 9 s on 4 vCPUs (AMD EPYC).", "Our DFT code, HSE06 single point with band energies (9 atoms, 75 k-points, bands at 9 k-points): 2.1 min on 16 vCPUs (AMD EPYC).", "Our DFT code, r²SCAN single point with band energies (9 atoms, 150 k-points, bands at 4 k-points): 15 s on 4 vCPUs (AMD EPYC).", "Our DFT code, r²SCAN DFPT Γ-point phonons, permittivity and Born charges with their ground state (9 atoms, 120 k-points, further k-points of its own for the field's response): 59 s on 16 vCPUs (AMD EPYC).", "pydefect, finite-size charge corrections, 17 runs: 2 to 3 s each on 4 vCPUs (Intel Xeon), summing to 36 s.", "Its runs, timed or not, include those on the perfect crystal, and the semilocal search for the defect's structures."]}}